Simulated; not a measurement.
{"material": "amorphous Al₀.₉Sc₀.₁O₁.₀₉N₀.₂₇ on Si", "family": "amorphous insulators on silicon, germanium and other cubic channels", "design": {"channel": "Si", "host": "Al", "guest": "Sc", "share": 0.1, "nitrogen": 0.2}, "what": "one cell of amorphous Al₀.₉Sc₀.₁O₁.₀₉N₀.₂₇", "formula": "Al47Sc5N14O57", "method": "Quenched from the melt with the learned potential PET-MAD, which also gave the vibrations, and relaxed with its cell in r²SCAN (our DFT code). The gap with vibrations is from one snapshot, so its difference from the gap at rest is noisy. A gap is at Γ. It passes over one filled level for every 20 anions, and up to as many empty ones that are spread over fewer than ten atoms. Our DFT code is version 0.2.0, and VASP is version 6.6.1, in our patched build r10. PET-MAD gives forces in two ways, as the gradient of its energy and by a quicker direct prediction, which needn't agree with it. This cell was quenched with the gradient, and the glasses in the method's own check against measurements with the direct forces. The optical permittivity is from r²SCAN in VASP.", "check_against_measurements": {"summary": "This method failed its check, against internal photoemission from one group on 12 channels and photoemission from seven groups on silicon. Between channels, a change in the insulator's conduction edge over the channel's valence edge was 0.68 eV off (root mean square), where 0.5 was allowed and predicting no change gives 0.70. A change of insulator was 0.69 eV off for electrons, against 0.64, and 0.87 for holes, against 0.92. Without silica, both were about twice as far off as predicting no change. Against internal photoemission, the conduction edges of insulators other than silica lay 0.5 eV too low on silicon, on average, and 0.5 eV too high on germanium. Barriers for holes were 0.7 eV too high on average, and Al₂O₃'s and HfO₂'s on silicon 0.9 to 2.3 eV too high. Nine of the alloy channels weren't compared, SiGe among them. The channel's gap, which the barrier for electrons subtracts, is unchecked, as are the density, the permittivity and the bonds.", "properties": {}}, "caveats": ["By our own rule, a cell is partly crystallised if its cations' strongest Bragg peak is over half a perfect crystal's. Glassy ones have 0.15 to 0.4 of it, and some lie between.", "The hybrid's gaps of these glasses can miss those of real films by about 2 eV either way. Silica's is 9.9 eV against a measured 8.9 (Afanas'ev and Stesmans, 2000)."], "quench_ps": 13.8, "partly_crystallised": false, "density_g_cm3": 3.167, "optical_permittivity_zz": 3.232, "gap_ev": {"r2scan": 3.867, "hse06": 4.769, "dielectric_dependent_pbe0": 6.031, "dielectric_dependent_pbe0_with_vibrations": 5.662}, "cations": {"Al": {"anions_around": 4.426, "median_bond_angstrom": 1.832}, "Sc": {"anions_around": 6.2, "median_bond_angstrom": 2.145}}, "largest_force_left_ev_angstrom": 0.034, "structure_from_learned_potential": {"lattice_angstrom": [[11.06, 0.0, 0.0], [0.0, 11.06, 0.0], [0.0, 0.0, 11.06]], "sites_fractional": [["Sc", 0.8355, 0.9471, 0.7968], ["O", 0.2019, 0.1062, 0.6712], ["Al", 0.8644, 0.3553, 0.0614], ["N", 0.5793, 0.8333, 0.2253], ["Al", 0.4259, 0.4404, 0.9304], ["O", 0.1663, 0.6903, 0.9231], ["O", 0.6182, 0.1839, 0.7752], ["Al", 0.4915, 0.0971, 0.0881], ["Al", 0.9611, 0.8366, 0.0696], ["O", 0.4759, 0.0767, 0.9277], ["O", 0.5249, 0.3989, 0.8129], ["O", 0.1049, 0.043, 0.2665], ["Al", 0.801, 0.0588, 0.0689], ["Al", 0.8032, 0.6158, 0.4584], ["O", 0.9604, 0.4486, 0.9609], ["Al", 0.0848, 0.4188, 0.1708], ["O", 0.6289, 0.3218, 0.2491], ["Sc", 0.4089, 0.554, 0.4235], ["O", 0.3349, 0.7553, 0.6279], ["Al", 0.8478, 0.1109, 0.512], ["O", 0.7487, 0.1714, 0.392], ["O", 0.7892, 0.5453, 0.6194], ["O", 0.0451, 0.6042, 0.2832], ["Al", 0.0876, 0.0332, 0.9201], ["O", 0.4661, 0.5586, 0.5949], ["O", 0.1539, 0.8345, 0.4355], ["Al", 0.7275, 0.2604, 0.8661], ["O", 0.2905, 0.3539, 0.9319], ["N", 0.2283, 0.126, 0.9276], ["N", 0.5339, 0.6879, 0.757], ["O", 0.566, 0.9031, 0.623], ["Al", 0.1563, 0.8946, 0.2831], ["Al", 0.5256, 0.0084, 0.5047], ["O", 0.4106, 0.8358, 0.9114], ["O", 0.5062, 0.164, 0.5558], ["O", 0.7625, 0.599, 0.8371], ["Al", 0.7318, 0.2068, 0.2335], ["Al", 0.1381, 0.533, 0.3967], ["O", 0.9852, 0.6469, 0.8029], ["N", 0.9987, 0.0179, 0.5052], ["Al", 0.6112, 0.0486, 0.8564], ["O", 0.7841, 0.0201, 0.6297], ["Al", 0.0851, 0.7866, 0.8261], ["Sc", 0.589, 0.2889, 0.4308], ["N", 0.7698, 0.6714, 0.295], ["O", 0.0035, 0.0331, 0.0559], ["Al", 0.3661, 0.6214, 0.717], ["O", 0.9219, 0.4376, 0.1894], ["Al", 0.2592, 0.2381, 0.044], ["O", 0.2556, 0.4477, 0.5056], ["Al", 0.3158, 0.7163, 0.9644], ["O", 0.6319, 0.3606, 0.5999], ["Al", 0.2794, 0.332, 0.3945], ["Al", 0.7275, 0.7583, 0.1408], ["O", 0.6026, 0.6935, 0.0345], ["O", 0.966, 0.8699, 0.9064], ["O", 0.8278, 0.3278, 0.7651], ["N", 0.4335, 0.3724, 0.3644], ["O", 0.1021, 0.8049, 0.1646], ["Al", 0.3145, 0.8344, 0.487], ["Al", 0.7173, 0.875, 0.5723], ["O", 0.7239, 0.3466, 0.9934], ["O", 0.0383, 0.4679, 0.5091], ["O", 0.4706, 0.4595, 0.0849], ["O", 0.3667, 0.5822, 0.889], ["Al", 0.564, 0.7729, 0.8915], ["Al", 0.4927, 0.616, 0.1333], ["O", 0.0634, 0.8612, 0.6784], ["N", 0.8646, 0.2012, 0.1368], ["N", 0.3478, 0.7075, 0.1264], ["Al", 0.8981, 0.6001, 0.2154], ["Al", 0.0181, 0.8389, 0.5225], ["O", 0.365, 0.9809, 0.5319], ["Al", 0.1918, 0.6537, 0.1893], ["Al", 0.9473, 0.3502, 0.4326], ["Al", 0.5099, 0.7482, 0.602], ["N", 0.6479, 0.0825, 0.1494], ["O", 0.6748, 0.9495, 0.4307], ["O", 0.1881, 0.9121, 0.8792], ["O", 0.9915, 0.0911, 0.7842], ["Sc", 0.145, 0.5019, 0.8933], ["O", 0.3144, 0.9208, 0.3013], ["O", 0.3611, 0.2536, 0.6928], ["Al", 0.7933, 0.3814, 0.6011], ["Al", 0.0725, 0.0218, 0.6581], ["O", 0.166, 0.4006, 0.305], ["Al", 0.9683, 0.2573, 0.7246], ["Al", 0.4779, 0.3493, 0.2064], ["O", 0.6612, 0.9008, 0.8716], ["N", 0.2557, 0.171, 0.423], ["O", 0.0047, 0.2322, 0.3388], ["Al", 0.1522, 0.4429, 0.6291], ["O", 0.6684, 0.7176, 0.5082], ["N", 0.9089, 0.2576, 0.5673], ["O", 0.8021, 0.8057, 0.6928], ["O", 0.4991, 0.0655, 0.346], ["N", 0.3841, 0.2097, 0.1579], ["O", 0.2565, 0.6289, 0.3444], ["O", 0.812, 0.4389, 0.4333], ["O", 0.3817, 0.976, 0.0985], ["Al", 0.854, 0.6587, 0.7112], ["Al", 0.3302, 0.1336, 0.5748], ["Al", 0.0182, 0.1528, 0.1757], ["Al", 0.8878, 0.5916, 0.9337], ["N", 0.1087, 0.3378, 0.7508], ["O", 0.9235, 0.7134, 0.5161], ["O", 0.5292, 0.5942, 0.2873], ["O", 0.7652, 0.0984, 0.9128], ["N", 0.8806, 0.6837, 0.0708], ["O", 0.4571, 0.7617, 0.4403], ["O", 0.1151, 0.2693, 0.112], ["Al", 0.6242, 0.9807, 0.2808], ["Al", 0.0943, 0.1196, 0.4091], ["O", 0.2176, 0.5531, 0.7207], ["Sc", 0.6213, 0.5356, 0.7275], ["Al", 0.4148, 0.8477, 0.1888], ["Al", 0.5201, 0.2775, 0.6924], ["Al", 0.332, 0.9815, 0.9348], ["Al", 0.3481, 0.093, 0.2981], ["Al", 0.2342, 0.231, 0.7918], ["Al", 0.6061, 0.7244, 0.3511], ["O", 0.8181, 0.9036, 0.1184], ["O", 0.1665, 0.5259, 0.0888]]}, "structure_after_r2scan": {"lattice_angstrom": [[11.048, 0.093, -0.386], [0.093, 11.167, 0.271], [-0.386, 0.271, 11.074]], "sites_fractional": [["Sc", 0.8214, 0.9348, 0.7977], ["O", 0.212, 0.1096, 0.6731], ["Al", 0.8302, 0.346, 0.1118], ["N", 0.578, 0.8245, 0.2254], ["Al", 0.4285, 0.4455, 0.9285], ["O", 0.1799, 0.7038, 0.8794], ["O", 0.6228, 0.1896, 0.7866], ["Al", 0.4921, 0.0957, 0.0966], ["Al", 0.9454, 0.8058, 0.0684], ["O", 0.4772, 0.0819, 0.9362], ["O", 0.5176, 0.404, 0.8128], ["O", 0.0986, 0.0456, 0.2679], ["Al", 0.8141, 0.0525, 0.0821], ["Al", 0.8074, 0.6228, 0.4704], ["O", 0.9453, 0.4301, 0.0376], ["Al", 0.0862, 0.4297, 0.1386], ["O", 0.6311, 0.3147, 0.2414], ["Sc", 0.401, 0.5575, 0.4185], ["O", 0.3398, 0.764, 0.6153], ["Al", 0.8536, 0.1114, 0.5169], ["O", 0.7394, 0.1751, 0.4073], ["O", 0.8262, 0.5454, 0.6249], ["O", 0.0415, 0.5704, 0.2362], ["Al", 0.0906, 0.0625, 0.9294], ["O", 0.4576, 0.5582, 0.5929], ["O", 0.1472, 0.8403, 0.4332], ["Al", 0.7441, 0.2555, 0.875], ["O", 0.2946, 0.3619, 0.9282], ["N", 0.2359, 0.1394, 0.9266], ["N", 0.5336, 0.6915, 0.7523], ["O", 0.5937, 0.8942, 0.5909], ["Al", 0.1456, 0.8946, 0.2775], ["Al", 0.5261, 0.0196, 0.5149], ["O", 0.4067, 0.8477, 0.902], ["O", 0.5103, 0.1684, 0.5622], ["O", 0.7556, 0.5696, 0.8472], ["Al", 0.7206, 0.1851, 0.2475], ["Al", 0.1362, 0.5155, 0.3677], ["O", 0.9808, 0.597, 0.8418], ["N", 0.0081, 0.0323, 0.5063], ["Al", 0.6142, 0.0578, 0.877], ["O", 0.8038, 0.0053, 0.6289], ["Al", 0.0892, 0.8222, 0.8371], ["Sc", 0.6165, 0.3214, 0.4322], ["N", 0.7692, 0.6653, 0.3031], ["O", 0.995, 0.0598, 0.0473], ["Al", 0.3641, 0.6295, 0.7045], ["O", 0.868, 0.4213, 0.2485], ["Al", 0.2617, 0.2468, 0.0426], ["O", 0.2467, 0.4372, 0.4885], ["Al", 0.3207, 0.7237, 0.9509], ["O", 0.6346, 0.3703, 0.6172], ["Al", 0.2886, 0.3289, 0.3815], ["Al", 0.7201, 0.7553, 0.1458], ["O", 0.5927, 0.6967, 0.0325], ["O", 0.9572, 0.8516, 0.9124], ["O", 0.8424, 0.3228, 0.7764], ["N", 0.4423, 0.3769, 0.3643], ["O", 0.0925, 0.7995, 0.1613], ["Al", 0.316, 0.8446, 0.4754], ["Al", 0.752, 0.8562, 0.5546], ["O", 0.7186, 0.3397, 0.9955], ["O", 0.0248, 0.4772, 0.4747], ["O", 0.4698, 0.4636, 0.0854], ["O", 0.3667, 0.5884, 0.8797], ["Al", 0.5571, 0.7795, 0.8836], ["Al", 0.4895, 0.6168, 0.1311], ["O", 0.066, 0.8739, 0.6842], ["N", 0.8567, 0.1889, 0.1639], ["N", 0.3433, 0.7116, 0.1174], ["Al", 0.8786, 0.5812, 0.224], ["Al", 0.02, 0.8601, 0.5221], ["O", 0.3706, 0.9843, 0.5361], ["Al", 0.1904, 0.6533, 0.17], ["Al", 0.9181, 0.3564, 0.4098], ["Al", 0.5172, 0.7507, 0.5915], ["N", 0.6498, 0.0683, 0.1561], ["O", 0.7364, 0.9341, 0.4095], ["O", 0.1792, 0.9299, 0.9085], ["O", 0.0023, 0.101, 0.784], ["Sc", 0.1579, 0.5203, 0.864], ["O", 0.3074, 0.9172, 0.3013], ["O", 0.3652, 0.2574, 0.6901], ["Al", 0.7979, 0.3848, 0.6124], ["Al", 0.0779, 0.0337, 0.6624], ["O", 0.1874, 0.4019, 0.2717], ["Al", 0.9763, 0.26, 0.7215], ["Al", 0.4773, 0.3485, 0.208], ["O", 0.6503, 0.9073, 0.8636], ["N", 0.2649, 0.17, 0.4164], ["O", 0.0144, 0.2473, 0.3426], ["Al", 0.1451, 0.4472, 0.6068], ["O", 0.666, 0.6995, 0.5105], ["N", 0.9049, 0.2638, 0.566], ["O", 0.8039, 0.7857, 0.7103], ["O", 0.5071, 0.0409, 0.3525], ["N", 0.3886, 0.208, 0.1637], ["O", 0.2419, 0.6296, 0.3305], ["O", 0.773, 0.4345, 0.4492], ["O", 0.3822, 0.977, 0.1027], ["Al", 0.8533, 0.639, 0.7442], ["Al", 0.3358, 0.1372, 0.5776], ["Al", 0.0202, 0.1632, 0.1731], ["Al", 0.8775, 0.56, 0.9594], ["N", 0.1134, 0.3473, 0.7381], ["O", 0.8995, 0.7613, 0.5102], ["O", 0.5242, 0.5909, 0.2878], ["O", 0.7711, 0.0927, 0.9253], ["N", 0.8563, 0.6672, 0.0762], ["O", 0.4512, 0.757, 0.43], ["O", 0.1178, 0.2713, 0.1032], ["Al", 0.6336, 0.9617, 0.2877], ["Al", 0.1001, 0.1264, 0.4066], ["O", 0.2162, 0.5595, 0.6912], ["Sc", 0.6123, 0.5332, 0.7276], ["Al", 0.4104, 0.844, 0.1941], ["Al", 0.5224, 0.2834, 0.6946], ["Al", 0.3329, 0.9917, 0.9403], ["Al", 0.3548, 0.0896, 0.3025], ["Al", 0.2426, 0.2413, 0.787], ["Al", 0.6071, 0.7113, 0.3511], ["O", 0.8224, 0.8927, 0.1173], ["O", 0.168, 0.539, 0.057]]}, "run_times": ["r²SCAN and HSE06 on the channel's crystal in our DFT code (8 atoms): 26 s on 16 vCPUs (Intel Xeon).", "melt and quench of the insulator on the channel with PET-MAD, 10 runs (242 atoms): 594 to 1,226 s each on 16 vCPUs (AMD EPYC, Intel Xeon).", "r²SCAN relaxation of the stack in our DFT code, 10 runs (242 atoms): 80 to 140 s each on 16 vCPUs (AMD EPYC, Intel Xeon).", "melt, quench and vibrations of the glass with PET-MAD, on its energy's gradient, 6 runs (123 atoms): 3,840 to 4,136 s each on 4 vCPUs (AMD EPYC, Intel Xeon).", "r²SCAN relaxation of the glass in our DFT code, 6 runs (123 atoms): 147 to 683 s each on 16 vCPUs (Intel Xeon).", "levels of the glass in our DFT code, once with HSE06 and twice with dielectric-dependent PBE0, 6 runs (123 atoms): 121 to 881 s each on 16 vCPUs (AMD EPYC, Intel Xeon)."]}